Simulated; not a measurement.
{"material": "amorphous As₈Se₆₅Te₂₇", "family": "infrared chalcogenide glasses", "design": {"base": "Se", "second": "Te", "second_percent": 27, "third": "As", "third_percent": 8, "fourth": null, "fourth_percent": 0}, "nominal_atomic_percent": {"As": 8.0, "Se": 65.0, "Te": 27.0}, "method": "One cell of this glass. A learned potential (a NEP) made a melt of about 100 atoms at 1400 K. The DFT code then cooled it on r²SCAN+rVV10's own forces, from 1200 to 300 K at 14 K/ps under 0.3 GPa, at Γ, with large-core PAW datasets, a cutoff of 300 eV, a smearing of 0.15 eV, steps of 10 fs and a loose convergence of the electrons. It then relaxed the atoms and the volume at 0 K, with its usual datasets. One cell's values scatter about the glass's. The load was chosen to bring six trial glasses near their measured densities when a learned potential cooled them. So fast a quench leaves more disorder than a real glass has, and the composition may really crystallise or unmix. The DFT code calculated the cells in r²SCAN+rVV10 at Γ, without spin. A cell counts as relaxed if no force is over 0.15 eV/Å. A learned potential proposes how the ions follow a strain or a field, and directions in which it slides are pinned. That can leave one cell's modulus a fifth too high. The moduli are Voigt's averages, an upper bound. Neighbours are counted within 0.4 Å of the sum of their covalent radii but not across four-membered rings, and their means are over the atoms. The mean bond length averages each kind of bond's median. The formation energy is from the elements' crystals, in the same build and at the same cutoff but on their own k-meshes, with no correction. The electrons' responses are plain r²SCAN's. ε∞ and the Born charges are by perturbation theory, on a shifted 2×2×2 mesh. The spectrum is the DFT code's, of independent electrons on a 2×2×2 mesh, with the empty bands raised by HSE06's shift. Tauc's line is fitted where α is 100,000 to 400,000 per cm. The index is at 1550 nm, from that spectrum alone. The index leaves out the defects' absorption, below the Tauc gap or under 0.25 eV in r²SCAN. From that cut up to the foot of the range of Tauc's fit, or to 0.2 eV above the cut if that is higher, ε₂ is capped by a curve of Tauc's form, (1 − cut/E)², which is scaled to meet the spectrum there, so that ε₂ falls to zero with no step. That shape is a choice. The cut, and the share of ε₂ that the cap keeps, are the whole glass's. A nearly gapless cell's index can be a fifth from the others'. In plain r²SCAN this cell's gap is 1.00 eV at Γ, but 0.95 eV on the spectrum's mesh, so a gap at Γ overstates its band gap.", "check_against_measurements": "None of these values has been checked against measurements.", "atoms_in_the_cell": {"As": 8, "Se": 65, "Te": 27}, "density_g_per_cm3": 4.648, "youngs_modulus_gpa": null, "mean_coordination": 2.08, "mean_bond_length_angstrom": 2.48, "formation_energy_ev_per_atom": 0.067, "static_dielectric_constant": 10.965, "refractive_index": 2.948, "tauc_gap_ev": 1.335, "bulk_modulus_gpa": null, "shear_modulus_gpa": null, "electronic_dielectric_constant": 8.734, "hse06_gap_between_levels_at_gamma_ev": 1.49, "failures": [], "structure_relaxed_by_dft": {"cubic_cell_side_angstrom": 14.856, "positions_angstrom": {"As": [[7.449, 10.338, 6.876], [8.65, 0.523, 8.066], [11.892, 10.717, 3.963], [7.49, 2.632, 7.425], [13.337, 7.341, 12.656], [7.813, 7.451, 2.247], [5.414, 6.502, 10.094], [7.199, 12.242, 9.782]], "Se": [[11.238, 7.756, 6.125], [14.283, 0.059, 5.946], [1.129, 3.291, 4.938], [2.684, 9.405, 7.369], [8.248, 13.818, 12.621], [11.327, 8.344, 8.428], [4.061, 13.4, 11.011], [9.691, 1.372, 10.075], [13.315, 12.633, 13.615], [3.373, 4.121, 12.331], [0.862, 5.476, 4.053], [8.908, 2.679, 13.573], [2.298, 10.197, 3.644], [13.568, 14.84, 12.671], [5.599, 7.424, 6.32], [10.165, 10.909, 14.264], [0.106, 7.965, 9.511], [13.251, 4.678, 6.949], [13.358, 8.831, 14.584], [7.941, 10.376, 0.388], [1.41, 7.457, 7.624], [3.197, 9.443, 0.128], [6.595, 14.421, 8.837], [0.978, 14.425, 2.773], [4.757, 14.366, 13.039], [5.264, 14.189, 2.984], [12.44, 4.828, 9.147], [7.853, 6.868, 5.851], [6.42, 3.409, 9.444], [11.905, 1.103, 9.189], [9.167, 6.018, 9.226], [2.795, 6.514, 4.812], [7.975, 5.623, 3.863], [6.803, 12.01, 5.185], [12.575, 11.672, 6.118], [12.135, 13.975, 6.136], [13.987, 5.161, 13.438], [10.048, 5.293, 11.355], [13.084, 3.419, 2.711], [1.742, 13.196, 11.259], [8.967, 0.135, 1.689], [5.301, 1.116, 1.386], [5.625, 8.39, 2.794], [7.094, 5.831, 0.597], [2.113, 7.474, 11.95], [12.573, 12.945, 0.963], [9.972, 13.02, 11.297], [13.04, 2.823, 10.244], [1.754, 2.57, 9.404], [2.085, 2.248, 11.736], [5.685, 10.852, 8.473], [5.965, 1.354, 6.046], [1.498, 10.718, 5.78], [5.75, 12.663, 14.407], [10.047, 9.393, 4.861], [12.609, 6.973, 3.037], [3.508, 1.83, 8.13], [6.117, 1.693, 11.103], [0.628, 8.756, 2.692], [12.385, 1.355, 3.4], [10.128, 12.233, 3.05], [4.878, 5.779, 7.818], [1.341, 10.919, 11.664], [10.791, 1.931, 5.21], [10.004, 10.68, 11.989]], "Te": [[4.194, 6.287, 2.599], [13.886, 8.502, 4.734], [1.202, 10.837, 14.241], [9.818, 0.488, 14.058], [10.692, 7.34, 12.728], [4.142, 12.442, 1.521], [2.969, 14.166, 7.409], [11.104, 4.439, 1.422], [5.251, 3.442, 4.648], [5.697, 3.218, 13.08], [14.403, 1.417, 14.567], [7.519, 2.097, 2.176], [7.586, 7.93, 9.713], [0.432, 13.975, 8.178], [8.859, 13.411, 4.887], [11.403, 8.486, 1.365], [2.839, 6.94, 14.347], [7.377, 6.983, 13.142], [14.593, 12.23, 2.4], [11.065, 4.355, 5.624], [3.009, 2.492, 3.414], [4.01, 8.655, 10.666], [6.417, 9.554, 13.433], [9.255, 11.623, 8.321], [1.863, 0.062, 0.415], [11.788, 3.82, 13.679], [13.38, 9.8, 8.77]]}}, "notes_on_the_results": {"why_null": "Values of youngs_modulus_gpa, bulk_modulus_gpa and shear_modulus_gpa that aren't known to be sound are left out."}, "run_times": ["melt and quench on a learned NEP in LAMMPS, and an anneal on PET-MAD-S 1.6, of which only 4 hot melts are used here, 6 runs (100 atoms): 1,087 to 1,155 s each on 4 vCPUs (AMD EPYC).", "r²SCAN+rVV10 dynamics in the DFT code, for one of a quench's four stages, 16 runs (100 atoms): 170 to 289 s each on one H100.", "r²SCAN+rVV10 relaxation, 4 runs (100 atoms): 261 to 950 s each on 8 vCPUs (AMD EPYC, Intel Xeon).", "r²SCAN optical spectrum and HSE06 levels in the DFT code, 4 runs (100 atoms): 132 to 199 s each on 16 vCPUs (AMD EPYC).", "r²SCAN+rVV10 elastic constants in the DFT code, with the ions' moves proposed by the learned potential PET-MAD-S 1.6, 4 runs (100 atoms): 244 to 436 s each on 16 vCPUs (AMD EPYC, Intel Xeon).", "r²SCAN response to a field in the DFT code, 4 runs (100 atoms): 22 to 30 s each on one H100.", "r²SCAN+rVV10 force constants in the DFT code, along moves proposed by the learned potential PET-MAD-S 1.6, 4 runs (100 atoms): 154 to 247 s each on 16 vCPUs (AMD EPYC)."]}